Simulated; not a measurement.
{"formula": "ScCo2RuB", "space_group": "P4/mmm", "property": "electric field gradients and quadrupole couplings", "method": {"name": "r²SCAN", "program": "dft", "known_error": "In our tests on 74 crystals, none a known magnet or with a U, 83 quadrupole couplings lay typically 10% from the measured ones, but small ones can be far off, and in four salts with nearly degenerate d orbitals Fe's Mössbauer splittings were mostly 1.6 to 3 times too large."}, "notes": ["The gradients are for atoms at rest. Vzz is the tensor's principal value of largest size. A coupling is the size of eQVzz/h, for the isotope's tabulated quadrupole moment Q (Stone, IAEA, INDC(NDS)-0833, 2021).", "The gradients are those of the magnetic state, whose order, uneven filling of the orbitals or slight distortion can give a site a gradient or an asymmetry that the structure's symmetry forbids. Where it makes a site's atoms differ, the largest is given. An NQR line leaves out the hyperfine field of that order, which would split it.", "The remaining notes are on the crystal's structure and ground state.", "r²SCAN puts the magnetic metals Cr, Fe and Co too low in energy beside many of their compounds, so one that has been made can seem unstable, most of all where that element is among its competing phases.", "r²SCAN can give a metal moments that are too large, or that the real one lacks, and can choose the wrong order."], "caution": "Some of these results are doubtful; see the notes after them.", "structure": {"cell": {"a": 3.884, "c": 4.08}, "sites": [["Sc", "1a", 0, 0, 0], ["Co", "2e", 0, 0.5, 0.5], ["Ru", "1c", 0.5, 0.5, 0], ["B", "1d", 0.5, 0.5, 0.5]], "relaxed_in": "r²SCAN", "starting_structure": "a calculated one from the Alexandria database"}, "values": {"sites": {"Sc": {"Vzz_1e21_V_per_m2": 1.5, "asymmetry": 0.0, "isotope": "45Sc", "quadrupole_coupling_size_MHz": 8.0, "highest_NQR_line_MHz": 1.72}, "Co": {"Vzz_1e21_V_per_m2": -5.07, "asymmetry": 0.49, "isotope": "59Co", "quadrupole_coupling_size_MHz": 51.4, "highest_NQR_line_MHz": 10.8}, "Ru": {"Vzz_1e21_V_per_m2": -10.3, "asymmetry": 0.0, "isotope": "101Ru", "quadrupole_coupling_size_MHz": 114, "highest_NQR_line_MHz": 34.3}, "B": {"Vzz_1e21_V_per_m2": -0.1, "asymmetry": 0.0, "Vzz_axis": "along c (towards a neighbouring Ru)", "isotope": "11B", "quadrupole_coupling_size_MHz": 0.098, "highest_NQR_line_MHz": 0.049}}}, "ground_state": {"method": "r²SCAN", "program": "dft", "energy_above_hull_meV_per_atom": 100, "magnetic_order": "ferromagnetic"}, "notes_on_the_results": {"notes": ["By Löwdin's projections, B's p orbital along the axis of Vzz holds 0.96 electrons, and the two across it 0.96 each on average. These counts move charge from anions to cations, so they compare only between sites with like neighbours, and to about 0.03 electron. In our tests an imbalance of under 0.2 electron followed the gradient poorly.", "At Sc, Co and Ru, a coarser mesh of k-points may change the gradient by up to a quarter, or by 0.04 × 10²¹ V/m² where it is small."]}, "run_times": {"this_property": ["r²SCAN single point with electric field gradients (5 atoms, 6,300 k-points, spin-polarised): 24 s on 16 vCPUs (AMD EPYC).", "r²SCAN single point with electric field gradients (5 atoms, 2,816 k-points, spin-polarised): 1.8 min on 4 vCPUs (Intel Xeon).", "r²SCAN single point (5 atoms, 1,452 k-points, spin-polarised): 67 s on 4 vCPUs (Intel Xeon).", "Together these used 18 vCPU-minutes."]}}